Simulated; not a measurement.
{"formula": "ZrTiFe2", "space_group": "P4/mmm", "property": "magnetocrystalline anisotropy and orbital moments", "method": {"name": "r²SCAN with spin–orbit coupling, in the projected form, by second variation, summed by tetrahedra", "program": "dft", "known_error": "On 20 ferromagnetic metals in our tests, given their measured structures and orders, it had the measured easy direction for 16 and the anisotropy constant within a factor of two for 10, but another order can reverse its sign. r²SCAN has no unique form for spins that can tilt. On 60 random magnets with small cells, in the DFT code but with smearing, older PAW data and coarser k-meshes, the spin–orbit part in its multicollinear form, which we trust less, differed from the projected form's by a median of 21%, and had the other sign for 6. In the projected form, second variation came within 10% of self-consistent runs for 56 of the 58 of those that had both."}, "notes": ["The anisotropy field is 2K/M, the magnetic hardness is √(K/μ₀M²), and the bound on the energy product is for a coercivity as large as that field.", "The anisotropy is for 0 K, and includes the dipolar energy. We haven't tested the orbital moments against measurements.", "The remaining notes are on the crystal's structure and ground state.", "r²SCAN puts the magnetic metals Cr, Fe and Co too low in energy beside many of their compounds, so one that has been made can seem unstable, most of all where that element is among its competing phases.", "r²SCAN can give a metal moments that are too large, or that the real one lacks, and can choose the wrong order."], "structure": {"cell": {"a": 3.116, "c": 6.255}, "sites": [["Zr", "1a", 0, 0, 0], ["Ti", "1b", 0, 0, 0.5], ["Fe", "2h", 0.5, 0.5, 0.2686]], "relaxed_in": "r²SCAN", "starting_structure": "a calculated one from the Alexandria database"}, "values": {"anisotropy_constant_MJ_per_m3": 0.41, "anisotropy_energy_meV_per_magnetic_atom": 0.078, "easy_axis": "c", "direction_is_clear_of_the_k_point_error": true, "anisotropy_field_T": 3.7, "magnetic_hardness_parameter": 2.54, "bound_on_the_energy_product_kJ_per_m3": 16, "spin_magnetisation_T": 0.28, "orbital_moments_μB": {"spins along c": {"Zr": -0.028, "Ti": -0.022, "Fe": 0.055}, "spins along a": {"Zr": -0.022, "Ti": -0.026, "Fe": 0.055}}}, "ground_state": {"method": "r²SCAN", "program": "dft", "energy_above_hull_meV_per_atom": 106, "magnetic_order": "ferrimagnetic"}, "notes_on_the_results": {"notes": ["Spin–orbit coupling is added to the collinear state by second variation. In r²SCAN the spin moments within atomic spheres are Zr −0.57, Ti −1.00, Fe 2.06 μB. The magnetic atoms are taken to be those of Fe.", "The easy axis is c. Spins at right angles to it, along a, cost 0.078 meV per magnetic atom more, so K = 0.41 MJ/m³, to within about 0.06 from the k-points and how they are summed.", "In meV per magnetic atom, the energy along a less that along c is made of +0.052 from spin–orbit coupling in second variation with smearing, +0.025 from removing the smearing and +0.002 from the dipolar fields between the atoms (without a sample's shape). Half the change in each element's spin–orbit energy is Zr +0.025, Ti −0.007, Fe +0.037. That splits what two elements cause together equally between them, and would add up to the first part if second order were exact.", "Orbital moments are means over a site's atoms, projected on orthogonalised (Löwdin) atomic orbitals, in second variation, and positive where parallel to the atom's spin.", "The dipolar part is summed over the spin density of the run without spin–orbit coupling. It leaves out each atom's field on itself, taking an atom to be all the points that lie nearest to it. With touching spheres as the atoms, it would be +0.003 meV per magnetic atom, in place of +0.002.", "In its projected form, r²SCAN sees the spin density only along the direction that is being tested, so a tilt of the spins away from that direction has no exchange field.", "The finest k-mesh has 15,552 points. The directions' energies are summed on it by tetrahedra, which have no smearing but converge more slowly with the k-mesh. The density, the spin and orbital moments and the elements' shares have a Gaussian smearing of 0.1 eV. The PAW data and the cutoff, of 561 eV, are the defaults of the DFT code."]}, "run_times": {"this_property": ["r²SCAN single point (4 atoms, 576 k-points, spin-polarised): 11 s on 4 vCPUs (Intel Xeon).", "NumPy and SciPy, dipolar sum over the spin density: 1 s on 4 vCPUs (Intel Xeon).", "r²SCAN single point with force-theorem magnetic anisotropy, continued from the converged state, 2 runs (4 atoms, 576 k-points, spin-polarised): 72 s (4,608-point k-mesh for the non-self-consistent bands) and 2.2 min (15,552-point k-mesh for the non-self-consistent bands) on 4 vCPUs (Intel Xeon).", "Together these used 15 vCPU-minutes."]}}